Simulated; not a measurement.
{"formula": "RbV2IO8", "space_group": "C2/m", "property": "refractive index and optical absorption", "method": {"name": "r²SCAN by independent particles, moved to HSE06's gap, without excitons, local fields, phonons or spin–orbit coupling", "program": "dft", "known_error": "In our tests on 54 crystals with direct gaps over 1.2 eV, it missed the refractive index measured below the gap by 3% on average, while Abbe numbers were about a quarter too high, and absorption near the edge was often only half the measured."}, "notes": ["If p, d or f levels of I form a band edge, spin–orbit coupling mixes them, which can shrink the spread between polarisations.", "The onsets share the error of HSE06's gap. In our tests on 25 oxides of early transition metals to which it gave 2 to 4 eV, HSE06 missed the measured gap, mostly an edge of absorption, by 0.4 eV on average, and was usually too wide.", "Coordinates of k are in the reciprocal axes of the conventional cell.", "The remaining notes are on the crystal's structure and ground state.", "The gap in r²SCAN is typically 20 to 30% too narrow, by our tests."], "caution": "Some of these results are doubtful; see the notes after them.", "structure": {"cell": {"a": 8.886, "b": 5.744, "c": 8.228, "beta": 94.7}, "sites": [["Rb", "2a", 0, 0, 0], ["V", "4i", 0.376, 0, 0.7], ["I", "2c", 0, 0, 0.5], ["O", "4i", 0.2306, 0, 0.5455], ["O", "4i", 0.3141, 0, 0.8786], ["O", "8j", 0.0141, 0.2468, 0.3192]], "relaxed_in": "r²SCAN", "starting_structure": "a calculated one from the Alexandria database"}, "values": {"refractive_index_at_long_wavelengths": 2.13, "electronic_permittivity": 4.52, "refractive_index_at_589_nm": 2.29, "refractive_index_at_589_nm_by_polarisation": {"at 41° from a": 2.18, "at 36° from c": 2.3, "along b": 2.39}, "birefringence_at_long_wavelengths": 0.112, "birefringence_at_589_nm": 0.208, "abbe_number": null, "onset_of_direct_absorption_at_1_per_μm_eV": 2.96, "onset_above_band_gap_eV": 0.42, "onset_of_direct_absorption_at_10_per_μm_eV": 2.98, "direct_absorption_at_589_nm_per_μm": 0, "efficiency_of_an_ideal_solar_cell_0.5_μm_thick_by_direct_absorption_percent": 4.3}, "ground_state": {"method": "r²SCAN", "program": "dft", "energy_above_hull_meV_per_atom": 78, "magnetic_order": "none"}, "notes_on_the_results": {"notes": ["Every transition is moved up by 0.75 eV, which makes the least direct gap 2.96 eV, as in HSE06. The band gap in HSE06 is 2.54 eV, and without phonons nothing is absorbed between the two.", "The transition across r²SCAN's least direct gap, at the zone-boundary point k = (1, 0, −0.5), is allowed: its Kane energy 2|p|²/m is 1.24 eV, as a mean over polarisations.", "Some polarisation reaches 1 per μm at 2.96 eV, and at 3.23 eV all of them do, a spread of 0.27 eV. The first polarisation lies along b and the last at 45° from a, 90° apart.", "Up to 10 eV, the mean ε₂, smoothed by 0.1 eV, has 6 peaks, of which the lowest in energy and the most prominent are 5.6 at 3.3 eV, 4.5 at 5.1 eV, 4.8 at 6.6 eV and 5.6 at 7.3 eV.", "The mean index rises by 0.1870 from 656 to 486 nm, for an Abbe number of 6.9, which doesn't count, since with phonons the crystal would absorb some of that light across its indirect gap.", "Sunlight (AM1.5G) offers 5.7 mA/cm² above the band gap of 2.54 eV, of which a film 500 nm thick on a mirror, with no reflection at its front, absorbs 2.1 by direct transitions. With only the radiative loss of a perfect absorber with that gap, a film's efficiency would be 4.3%. With so indirect a gap a real film also absorbs with a phonon's help, as silicon does, and could be far more efficient.", "Spin–orbit coupling, which is left out, narrows the least direct gap by 0.10 eV, and may move the onsets by as much."]}, "run_times": {"this_property": ["HSE06 single point with band energies (12 atoms, 48 k-points, bands at 3 k-points): 31 s on 16 vCPUs (Intel Xeon).", "r²SCAN single point with independent-particle optics (12 atoms, 96 k-points, 48-point k-mesh for the optics, 103 bands, k·p interpolation between the k-points): 67 s on 4 vCPUs (Intel Xeon).", "r²SCAN single point with independent-particle optics (12 atoms, 96 k-points, 1 k-point for the optics, 29 empty bands): 24 s on 4 vCPUs (Intel Xeon).", "Together these used 14 vCPU-minutes."]}}